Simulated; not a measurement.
{"formula": "Ca2CuZn", "space_group": "P4/mmm", "property": "Bader charges", "method": {"name": "r²SCAN, with Bader's analysis of the density", "program": "our DFT code", "known_error": "In our tests on over 100 crystals, our DFT code's and VASP's mean charges of an element differed by 0.01 e in the median, and by about 0.3 e at most, in perchlorates, where our DFT code's match a calculation with all the electrons."}, "notes": ["A Bader charge is not an oxidation state: in a salt it's usually smaller, and in an alloy it also counts how the atoms share the space.", "Our own script averages the atoms' charges, and gives any maximum of the density on a bond between two like atoms of a non-metal or metalloid to those atoms.", "Electrons between the atoms, as in an electride, count as an atom's unless the density has a maximum there."], "caution": "The crystal's structure or ground state is in some doubt; see the notes after the results.", "structure": {"cell": {"a": 3.584, "c": 7.225}, "sites": [["Ca", "2g", 0, 0, 0.2428], ["Cu", "1c", 0.5, 0.5, 0], ["Zn", "1d", 0.5, 0.5, 0.5]], "relaxed_in": "r²SCAN", "starting_structure": "a calculated one from the Alexandria database"}, "values": {"mean_charges_e": {"Ca": 1.29, "Cu": -1.34, "Zn": -1.23}, "mean_basin_volumes_Å3": {"Ca": 15.1, "Cu": 30.6, "Zn": 32.0}}, "ground_state": {"method": "r²SCAN", "program": "our DFT code", "energy_above_hull_meV_per_atom": 81, "magnetic_order": "none"}, "notes_on_the_results": {"notes": ["The remaining notes are on the crystal's structure and ground state.", "Another structure of this formula, one from OQMD in space group Amm2, lies 76 meV per atom below the crystal."]}, "run_times": {"this_property": ["Our DFT code, r²SCAN single point with Bader charges (4 atoms, 2,366 k-points): 27 s on 4 vCPUs (Intel Xeon)."]}}